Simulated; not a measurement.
{"series": "on α-cristobalite SiO₂(101) with 4.9 single silanols per nm²: first AlCl₃ monomer binds at O–H and loses Cl as HCl; and in this step H₂O replaces the grafted group's Cl with OH, releasing HCl, with or without a helper, whose own adsorption counts in energies from the gas", "what_changes": "the helping molecule", "about": "These values are gathered from the members' own records, and the series may have further members that aren't given here. A pair of members is compared in the methods that have both. The methods disagree on it if two put it in opposite orders, each by more than any stated margin, and it's otherwise too close to tell if one is within that margin. Signs are counted likewise. A percentage is null where the mean size is within the margin. Agreement between methods doesn't show that they're right.", "quantities": [{"quantity": "the largest rise on the whole way from the reactants to the products, any desorption included, in eV", "methods_and_checks": [{"for": ["none"], "about": "Plane-wave PAW DFT on slabs in the DFT code, with no zero-point terms. A learned potential proposed the structures, r²SCAN+rVV10 converged them, and any other method is a single point on those. This sort of step missed our check against measurements. Against 4 measured apparent activation energies, of silanes with silica's OH and of water with Al–CH₃, with zero-point terms added, r²SCAN+rVV10 was off by 0.27 eV on average (31% of their mean size), and too low in 2. On the same structures the error was 0.26 eV (30%) in HSE06-D3(BJ), 0.28 eV (33%) in rev-vdW-DF2, 0.48 eV (56%) in RPBE. Of 5 differences over 0.3 eV between those cases, r²SCAN+rVV10 had the right sign in 3, and was off by 0.45 eV (55%) on average. One reference was measured in supercritical CO₂, and one is our slope through two measured rates. No barrier of a metal precursor, or on a nitride, was checked. As a rough test of energies, one molecule's ligand exchanges in r²SCAN+rVV10 released this share of a whole cycle's measured heat, which includes the film's condensation: 72% for Al₂O₃. RPBE has no dispersion term, so can put a state that dispersion binds, as it does a large adsorbed molecule, far too high. The methods' agreement is therefore also counted without it."}, {"for": ["one H₂O from the gas, which passes the proton on"], "about": "Plane-wave PAW DFT on slabs in the DFT code, with no zero-point terms. A learned potential proposed the structures, r²SCAN+rVV10 converged them, and any other method is a single point on those. This sort of step missed our check against measurements. Against 4 measured apparent activation energies, of silanes with silica's OH and of water with Al–CH₃, with zero-point terms added, r²SCAN+rVV10 was off by 0.27 eV on average (31% of their mean size), and too low in 2. On the same structures the error was 0.26 eV (30%) in HSE06-D3(BJ), 0.28 eV (33%) in rev-vdW-DF2, 0.48 eV (56%) in RPBE. Of 5 differences over 0.3 eV between those cases, r²SCAN+rVV10 had the right sign in 3, and was off by 0.45 eV (55%) on average. One reference was measured in supercritical CO₂, and one is our slope through two measured rates. No barrier of a metal precursor, or on a nitride, was checked. As a rough test of energies, one molecule's ligand exchanges in r²SCAN+rVV10 released this share of a whole cycle's measured heat, which includes the film's condensation: 72% for Al₂O₃. RPBE has no dispersion term, so can put a state that dispersion binds, as it does a large adsorbed molecule, far too high. The methods' agreement is therefore also counted without it. A value “on a cluster” is a hybrid's on the slab, corrected to the named method on a cluster that is cut from it, and so isn't independent of that hybrid's."}], "members": [{"member": "none", "note": "Its own record lists a doubt.", "r²SCAN+rVV10": 1.23, "HSE06-D3(BJ)": 1.25, "rev-vdW-DF2": 1.14, "RPBE": 1.26, "ωB97M-V": 1.11}, {"member": "one H₂O from the gas, which passes the proton on", "note": "Its own record lists a doubt.", "r²SCAN+rVV10": 1.78, "CCSD(T) on a cluster": 1.59, "HSE06-D3(BJ)": 1.82, "rev-vdW-DF2": 1.64, "RPBE": 1.72, "ωB97M-V": 1.64}], "agreement": {"margin": 0.03, "all methods but RPBE and CCSD(T) on a cluster": {"on_each_member's_sign": {"agree": 2, "disagree": 0}, "on_each_pair's_order": {"agree": 1, "disagree": 0}}, "all methods": {"on_each_member's_sign": {"agree": 2, "disagree": 0}, "on_each_pair's_order": {"agree": 1, "disagree": 0}}, "HSE06-D3(BJ) against r²SCAN+rVV10": {"on_each_member's_sign": {"agree": 2, "disagree": 0}, "on_each_pair's_order": {"agree": 1, "disagree": 0}, "mean_difference": 0.03, "mean_absolute_difference_as_percent_of_the_mean_size": 2.0, "mean_absolute_difference_in_changes_between_members_as_percent_of_their_mean_size": 3.6}, "rev-vdW-DF2 against r²SCAN+rVV10": {"on_each_member's_sign": {"agree": 2, "disagree": 0}, "on_each_pair's_order": {"agree": 1, "disagree": 0}, "mean_difference": -0.115, "mean_absolute_difference_as_percent_of_the_mean_size": 7.6, "mean_absolute_difference_in_changes_between_members_as_percent_of_their_mean_size": 9.1}, "ωB97M-V against r²SCAN+rVV10": {"on_each_member's_sign": {"agree": 2, "disagree": 0}, "on_each_pair's_order": {"agree": 1, "disagree": 0}, "mean_difference": -0.13, "mean_absolute_difference_as_percent_of_the_mean_size": 8.6, "mean_absolute_difference_in_changes_between_members_as_percent_of_their_mean_size": 3.6}, "RPBE against r²SCAN+rVV10": {"on_each_member's_sign": {"agree": 2, "disagree": 0}, "on_each_pair's_order": {"agree": 1, "disagree": 0}, "mean_difference": -0.015, "mean_absolute_difference_as_percent_of_the_mean_size": 3.0, "mean_absolute_difference_in_changes_between_members_as_percent_of_their_mean_size": 16.4}}}, {"quantity": "the adsorption energy, in eV", "methods_and_checks": [{"for": ["none"], "about": "Plane-wave PAW DFT on slabs in the DFT code, with no zero-point terms. A learned potential proposed the structures, r²SCAN+rVV10 converged them, and any other method is a single point on those. This sort of step missed our check against measurements. Against 4 measured apparent activation energies, of silanes with silica's OH and of water with Al–CH₃, with zero-point terms added, r²SCAN+rVV10 was off by 0.27 eV on average (31% of their mean size), and too low in 2. On the same structures the error was 0.26 eV (30%) in HSE06-D3(BJ), 0.28 eV (33%) in rev-vdW-DF2, 0.48 eV (56%) in RPBE. Of 5 differences over 0.3 eV between those cases, r²SCAN+rVV10 had the right sign in 3, and was off by 0.45 eV (55%) on average. One reference was measured in supercritical CO₂, and one is our slope through two measured rates. No barrier of a metal precursor, or on a nitride, was checked. As a rough test of energies, one molecule's ligand exchanges in r²SCAN+rVV10 released this share of a whole cycle's measured heat, which includes the film's condensation: 72% for Al₂O₃. RPBE has no dispersion term, so can put a state that dispersion binds, as it does a large adsorbed molecule, far too high. The methods' agreement is therefore also counted without it."}, {"for": ["one H₂O from the gas, which passes the proton on"], "about": "Plane-wave PAW DFT on slabs in the DFT code, with no zero-point terms. A learned potential proposed the structures, r²SCAN+rVV10 converged them, and any other method is a single point on those. This sort of step missed our check against measurements. Against 4 measured apparent activation energies, of silanes with silica's OH and of water with Al–CH₃, with zero-point terms added, r²SCAN+rVV10 was off by 0.27 eV on average (31% of their mean size), and too low in 2. On the same structures the error was 0.26 eV (30%) in HSE06-D3(BJ), 0.28 eV (33%) in rev-vdW-DF2, 0.48 eV (56%) in RPBE. Of 5 differences over 0.3 eV between those cases, r²SCAN+rVV10 had the right sign in 3, and was off by 0.45 eV (55%) on average. One reference was measured in supercritical CO₂, and one is our slope through two measured rates. No barrier of a metal precursor, or on a nitride, was checked. As a rough test of energies, one molecule's ligand exchanges in r²SCAN+rVV10 released this share of a whole cycle's measured heat, which includes the film's condensation: 72% for Al₂O₃. RPBE has no dispersion term, so can put a state that dispersion binds, as it does a large adsorbed molecule, far too high. The methods' agreement is therefore also counted without it. A value “on a cluster” is a hybrid's on the slab, corrected to the named method on a cluster that is cut from it, and so isn't independent of that hybrid's."}], "members": [{"member": "none", "note": "Its own record lists a doubt.", "r²SCAN+rVV10": -1.01, "HSE06-D3(BJ)": -0.96, "rev-vdW-DF2": -0.95, "RPBE": -0.59, "ωB97M-V": -0.89}, {"member": "one H₂O from the gas, which passes the proton on", "note": "Its own record lists a doubt. In its adsorbed state a bond of the surface's own has already changed.", "r²SCAN+rVV10": -1.65, "CCSD(T) on a cluster": -1.48, "HSE06-D3(BJ)": -1.63, "rev-vdW-DF2": -1.54, "RPBE": -1.17, "ωB97M-V": -1.51}], "agreement": {"margin": 0.03, "all methods but RPBE and CCSD(T) on a cluster": {"on_each_member's_sign": {"agree": 2, "disagree": 0}, "on_each_pair's_order": {"agree": 1, "disagree": 0}}, "all methods": {"on_each_member's_sign": {"agree": 2, "disagree": 0}, "on_each_pair's_order": {"agree": 1, "disagree": 0}}, "HSE06-D3(BJ) against r²SCAN+rVV10": {"on_each_member's_sign": {"agree": 2, "disagree": 0}, "on_each_pair's_order": {"agree": 1, "disagree": 0}, "mean_difference": 0.035, "mean_absolute_difference_as_percent_of_the_mean_size": 2.6, "mean_absolute_difference_in_changes_between_members_as_percent_of_their_mean_size": 4.7}, "rev-vdW-DF2 against r²SCAN+rVV10": {"on_each_member's_sign": {"agree": 2, "disagree": 0}, "on_each_pair's_order": {"agree": 1, "disagree": 0}, "mean_difference": 0.085, "mean_absolute_difference_as_percent_of_the_mean_size": 6.4, "mean_absolute_difference_in_changes_between_members_as_percent_of_their_mean_size": 7.8}, "ωB97M-V against r²SCAN+rVV10": {"on_each_member's_sign": {"agree": 2, "disagree": 0}, "on_each_pair's_order": {"agree": 1, "disagree": 0}, "mean_difference": 0.13, "mean_absolute_difference_as_percent_of_the_mean_size": 9.8, "mean_absolute_difference_in_changes_between_members_as_percent_of_their_mean_size": 3.1}, "RPBE against r²SCAN+rVV10": {"on_each_member's_sign": {"agree": 2, "disagree": 0}, "on_each_pair's_order": {"agree": 1, "disagree": 0}, "mean_difference": 0.45, "mean_absolute_difference_as_percent_of_the_mean_size": 33.8, "mean_absolute_difference_in_changes_between_members_as_percent_of_their_mean_size": 9.4}}}, {"quantity": "the reaction energy, in eV", "methods_and_checks": [{"for": ["none"], "about": "Plane-wave PAW DFT on slabs in the DFT code, with no zero-point terms. A learned potential proposed the structures, r²SCAN+rVV10 converged them, and any other method is a single point on those. This sort of step missed our check against measurements. Against 4 measured apparent activation energies, of silanes with silica's OH and of water with Al–CH₃, with zero-point terms added, r²SCAN+rVV10 was off by 0.27 eV on average (31% of their mean size), and too low in 2. On the same structures the error was 0.26 eV (30%) in HSE06-D3(BJ), 0.28 eV (33%) in rev-vdW-DF2, 0.48 eV (56%) in RPBE. Of 5 differences over 0.3 eV between those cases, r²SCAN+rVV10 had the right sign in 3, and was off by 0.45 eV (55%) on average. One reference was measured in supercritical CO₂, and one is our slope through two measured rates. No barrier of a metal precursor, or on a nitride, was checked. As a rough test of energies, one molecule's ligand exchanges in r²SCAN+rVV10 released this share of a whole cycle's measured heat, which includes the film's condensation: 72% for Al₂O₃. RPBE has no dispersion term, so can put a state that dispersion binds, as it does a large adsorbed molecule, far too high. The methods' agreement is therefore also counted without it."}, {"for": ["one H₂O from the gas, which passes the proton on"], "about": "Plane-wave PAW DFT on slabs in the DFT code, with no zero-point terms. A learned potential proposed the structures, r²SCAN+rVV10 converged them, and any other method is a single point on those. This sort of step missed our check against measurements. Against 4 measured apparent activation energies, of silanes with silica's OH and of water with Al–CH₃, with zero-point terms added, r²SCAN+rVV10 was off by 0.27 eV on average (31% of their mean size), and too low in 2. On the same structures the error was 0.26 eV (30%) in HSE06-D3(BJ), 0.28 eV (33%) in rev-vdW-DF2, 0.48 eV (56%) in RPBE. Of 5 differences over 0.3 eV between those cases, r²SCAN+rVV10 had the right sign in 3, and was off by 0.45 eV (55%) on average. One reference was measured in supercritical CO₂, and one is our slope through two measured rates. No barrier of a metal precursor, or on a nitride, was checked. As a rough test of energies, one molecule's ligand exchanges in r²SCAN+rVV10 released this share of a whole cycle's measured heat, which includes the film's condensation: 72% for Al₂O₃. RPBE has no dispersion term, so can put a state that dispersion binds, as it does a large adsorbed molecule, far too high. The methods' agreement is therefore also counted without it. A value “on a cluster” is a hybrid's on the slab, corrected to the named method on a cluster that is cut from it, and so isn't independent of that hybrid's."}], "members": [{"member": "none", "note": "Its own record lists a doubt.", "r²SCAN+rVV10": 0.12, "HSE06-D3(BJ)": 0.19, "rev-vdW-DF2": 0.1, "RPBE": 0.1, "ωB97M-V": 0.13}, {"member": "one H₂O from the gas, which passes the proton on", "note": "Its own record lists a doubt.", "r²SCAN+rVV10": 0.12, "CCSD(T) on a cluster": 0.11, "HSE06-D3(BJ)": 0.19, "rev-vdW-DF2": 0.1, "RPBE": 0.09, "ωB97M-V": 0.13}], "agreement": {"margin": 0.03, "all methods but RPBE and CCSD(T) on a cluster": {"on_each_member's_sign": {"agree": 2, "disagree": 0}, "on_each_pair's_order": {"agree": 0, "disagree": 0, "too_close_to_tell": 1}}, "all methods": {"on_each_member's_sign": {"agree": 2, "disagree": 0}, "on_each_pair's_order": {"agree": 0, "disagree": 0, "too_close_to_tell": 1}}, "HSE06-D3(BJ) against r²SCAN+rVV10": {"on_each_member's_sign": {"agree": 2, "disagree": 0}, "on_each_pair's_order": {"agree": 0, "disagree": 0, "too_close_to_tell": 1}, "mean_difference": 0.07, "mean_absolute_difference_as_percent_of_the_mean_size": 58.3, "mean_absolute_difference_in_changes_between_members_as_percent_of_their_mean_size": null}, "rev-vdW-DF2 against r²SCAN+rVV10": {"on_each_member's_sign": {"agree": 2, "disagree": 0}, "on_each_pair's_order": {"agree": 0, "disagree": 0, "too_close_to_tell": 1}, "mean_difference": -0.02, "mean_absolute_difference_as_percent_of_the_mean_size": 16.7, "mean_absolute_difference_in_changes_between_members_as_percent_of_their_mean_size": null}, "ωB97M-V against r²SCAN+rVV10": {"on_each_member's_sign": {"agree": 2, "disagree": 0}, "on_each_pair's_order": {"agree": 0, "disagree": 0, "too_close_to_tell": 1}, "mean_difference": 0.01, "mean_absolute_difference_as_percent_of_the_mean_size": 8.3, "mean_absolute_difference_in_changes_between_members_as_percent_of_their_mean_size": null}, "RPBE against r²SCAN+rVV10": {"on_each_member's_sign": {"agree": 2, "disagree": 0}, "on_each_pair's_order": {"agree": 0, "disagree": 0, "too_close_to_tell": 1}, "mean_difference": -0.025, "mean_absolute_difference_as_percent_of_the_mean_size": 20.8, "mean_absolute_difference_in_changes_between_members_as_percent_of_their_mean_size": null}}}]}